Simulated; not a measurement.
{"formula": "MnAmSbO6", "space_group": "P-31c", "property": "magnetic ground state among collinear orders", "method": {"name": "r²SCAN+U (U = 1.7 eV on Mn)", "program": "dft", "known_error": "On oxides and halides with a U in our tests, it told rightly whether a magnet has a net moment or is an antiferromagnet in 158 of 184, missed measured ordered moments by 0.3 μB on average, and gave an order to 10 of 11 that really have none."}, "notes": ["The moments are spins alone, and a site's is that within a sphere whose radius is about 0.4 of its atom's shortest bond.", "The values with spin–orbit coupling rest on a further run, with no atom moved and the spins started along c. All the others leave it out.", "Nearly all the compounds of Am from which the hull is built are copies of like elements' compounds, so a missing competing phase is likelier than usual.", "A partly filled 5f shell has several states in r²SCAN, and a calculation can end in one that is up to 0.1 eV per atom above the lowest, with another gap and another ranking of the magnetic orders. In our tests against measurement, r²SCAN bound trivalent americium too weakly, by about 0.8 eV for each Am atom, and tetravalent by 0.4. So it can make americium divalent where it really isn't.", "The moments on americium are the spins alone, without the orbital moment. In trivalent americium, the usual kind, the orbital moment cancels the spin, so americium may really have no moment.", "r²SCAN puts the filled 5f levels of americium too high and the empty ones too low, so the real gap may be much wider than r²SCAN's, as it was by 1.5 to 2 eV in our tests of three dioxides.", "The ground state's two gaps alone don't show whether spin–orbit coupling has inverted the bands.", "With spin–orbit coupling a gap in r²SCAN+U is usually too narrow, unless the bands are inverted, so it needn't be nearer the real one than the gap without."], "caution": "Some of these results are doubtful; see the notes after them.", "values": {"magnetic_order": "ferromagnetic", "kind_of_order_is_decided_in_this_method": true, "net_moment_μB_per_formula_unit": 9.0, "magnetisation_T": 0.91, "site_moments_μB": {"Mn": 2.74, "Am": 5.41, "O": -0.03}, "with_spin_orbit": {"sizes_of_spin_moments_μB": {"Mn": 2.77, "Am": 5.21}, "net_spin_moment_μB_per_formula_unit": 8.84}, "without_it_on_the_same_k_points": {"sizes_of_spin_moments_μB": {"Mn": 2.74, "Am": 5.41}, "net_spin_moment_μB_per_formula_unit": 9.0}, "list_of_orders_from_another_structure_or_filling": [{"order": "parallel spins", "energy_meV_per_magnetic_atom": 0}, {"order": "spins opposed in all of the Am–Mn pairs at 3.86 Å, none at 3.89 Å and none at 3.92 Å", "energy_meV_per_magnetic_atom": 9.0}, {"order": "spins opposed in half of the Am–Mn pairs at 3.86 Å, none at 3.89 Å and all at 3.92 Å", "energy_meV_per_magnetic_atom": 12.2}, {"order": "spins opposed in half of the Am–Mn pairs at 3.86 Å, half at 3.89 Å and half at 3.92 Å", "energy_meV_per_magnetic_atom": 17.4}, {"order": "Am opposed to Mn (spins opposed in all of the Am–Mn pairs at 3.86 Å, all at 3.89 Å and all at 3.92 Å)", "energy_meV_per_magnetic_atom": 30}]}, "structure": {"cell": {"a": 5.113, "c": 10.132}, "sites": [["Mn", "2c", "1/3", "2/3", 0.25], ["Am", "2b", 0, 0, 0], ["Sb", "2d", "2/3", "1/3", 0.25], ["O", "12i", 0.0099, 0.3724, 0.1435]], "relaxed_in": "r²SCAN+U (U = 1.7 eV on Mn)", "starting_structure": "a guess, made by putting other elements into another crystal's structure, with its cell estimated from like compounds, by learned potentials and a fit to DFT's volumes"}, "ground_state": {"method": "r²SCAN+U", "program": "dft", "energy_above_hull_meV_per_atom": 18}, "notes_on_the_results": {"notes": ["By their coarse meshes of k-points, the list's energies can be several meV off.", "The runs in the list of orders had another structure, spin state or filling of the orbitals than the ground state, so their energies don't measure the coupling of its spins.", "This is the lowest state found from 19 collinear starts. The list's distances and energies, per Mn or Am atom, are from rougher runs with fewer k-points, on one structure close to the final one. With the two compared states relaxed and with the full k-points, the best other state lies 7.6 meV per Mn or Am atom higher. The list leaves out further states, from +18.7 up.", "Parallel spins gain 50 meV per Mn or Am atom on leaving the crystal's symmetry, under which the electrons share a degenerate level's orbitals equally. That comes from filling some of those orbitals rather than others, together with the distortion, and mostly from the filling if the atoms hardly move.", "A distortion to a lower symmetry strains the crystal by up to 0.8% and shifts atoms by up to 0.03 Å, which is averaged out in the structure that is given. Before that averaging, Am has 6 O (2 at 2.34, 2 at 2.38 and 2 at 2.41 Å).", "The electrons with a U may settle in several states, and this is the lowest that a search found in this cell. A run that starts from free atoms' orbitals, with high parallel spins, ends instead in a metal. Before DFT's relaxation, which may have begun from a structure that a learned potential had relaxed, that lies 11 meV per atom above the lowest state that a search of the orbitals finds."]}}